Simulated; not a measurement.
{"formula": "Ba10Bi7Sb3O30", "space_group": "P-1", "property": "point defect", "of": {"defect": "Sb vacancy", "site": ["Sb", "2i", 0.1989, 0.9017, 0.6993]}, "method": {"name": "HSE06 supercell at one k-point, with the atoms held where r²SCAN left them after a search in PBEsol, and corrected for its size", "program": "VASP 6.6.1, with our DFT code for the band gap and the permittivities, and pydefect 0.10.1 for the correction"}, "notes": ["Only the nearest neighbours are listed, so longer bonds may be left out."], "caution": "Some of these results are doubtful; see the notes after them.", "structure": {"cell": {"a": 6.1, "b": 10.535, "c": 13.719, "alpha": 74.85, "beta": 76.59, "gamma": 73.22}, "sites": [["Ba", "2i", 0.0001, 0.25, 0.7437], ["Ba", "2i", 0.204, 0.1497, 0.4513], ["Ba", "2i", 0.2004, 0.6545, 0.945], ["Ba", "2i", 0.3946, 0.0508, 0.1533], ["Ba", "2i", 0.4054, 0.553, 0.6477], ["Bi", "1a", 0, 0, 0], ["Bi", "2i", 0.1951, 0.3995, 0.2023], ["Bi", "2i", 0.3973, 0.8006, 0.4022], ["Bi", "2i", 0.399, 0.3007, 0.8996], ["Sb", "1g", 0, 0.5, 0.5], ["Sb", "2i", 0.1989, 0.9017, 0.6993], ["O", "2i", -0.0101, 0.7774, 0.7216], ["O", "2i", 0.0548, 0.9415, 0.352], ["O", "2i", 0.0799, 0.9306, 0.8433], ["O", "2i", 0.118, 0.4745, 0.3561], ["O", "2i", 0.1486, 0.4739, 0.8412], ["O", "2i", 0.1622, 0.1796, 0.9225], ["O", "2i", 0.1994, 0.6306, 0.4775], ["O", "2i", 0.2741, 0.3312, 0.0514], ["O", "2i", 0.2601, 0.3455, 0.548], ["O", "2i", 0.3183, 0.8732, 0.5558], ["O", "2i", 0.3493, 0.8711, 0.043], ["O", "2i", 0.3711, 0.5729, 0.1238], ["O", "2i", 0.4032, 0.03, 0.6754], ["O", "2i", 0.4523, 0.7458, 0.7496], ["O", "2i", 0.4759, 0.7319, 0.2515]], "relaxed_in": "r²SCAN", "starting_structure": "a guess, made by putting other elements into another crystal's structure, and relaxing or resizing it with learned potentials"}, "values": {"host_band_gap_eV": 1.45, "stable_charges": null, "transition_levels": [{"charges": "+3/+1", "above_valence_band_eV": null, "below_conduction_band_eV": null}, {"charges": "+1/-1", "above_valence_band_eV": null, "below_conduction_band_eV": null}, {"charges": "-1/-3", "above_valence_band_eV": null, "below_conduction_band_eV": null}]}, "ground_state": {"method": "r²SCAN", "program": "our DFT code", "energy_above_hull_meV_per_atom": 2, "magnetic_order": "none"}, "notes_on_the_results": {"notes": ["Charges from +3 to −3 were calculated, in a supercell of 100 atoms whose images lie 10.5 Å apart. There, at one mean-value k-point, away from Γ, VASP relaxed 22 defect structures with PBEsol, and then, with r²SCAN, the best at each charge that the defect held. A relaxation stops, often at its first step in the second functional, once it is predicted to gain under 4 meV more in the first or 8 meV in the second, and that gain is counted. One that runs out of steps may have up to 50 meV left. The size correction (after Kumagai and Oba) uses a static permittivity of 29 to 35 by axis. Of two sites it is on the one that is lowest at a charge of +1, by 0.21 eV in PBEsol. Its other charges were started only there, and on another site its levels may differ.", "VASP then ran HSE06 on four of the defect's structures and on the perfect cell, with the atoms held. Those are the states that were stable in r²SCAN or might become so, and the hybrid hasn't tested any other charge. The valence-band top is the perfect cell's highest level, moved by r²SCAN's step from its k-point to the true top, and the gap of 1.5 eV is HSE06's by our DFT code. These values leave out spin–orbit coupling, which narrows the ground state's gap by 0.10 eV.", "As the Fermi level rises through the gap, the defect's charge seems to go from +3 to +1, then −1, then −3. (+3/+1) isn't settled: at a charge of +2, not every starting structure settled in the search for a distortion that traps its electron. Whatever that state's energy, the charges +3 and +1 cross 0.14 eV above the valence-band top and 1.31 eV below the conduction-band bottom. The charge of +1 may not be stable at all, since the state at a charge of +2 may lie lower. (+1/−1) isn't settled: at a charge of 0, its hole might trap itself in so polar a crystal, and no distortion that would trap it was calculated. Whatever that state's energy, the charges +1 and −1 cross 0.61 eV above the valence-band top and 0.84 eV below the conduction-band bottom, so the acceptor level is at least that deep. The charge of +1 may not be stable at all, since the state at a charge of 0 may lie lower. (−1/−3) isn't settled: at a charge of −2, its hole might trap itself in so polar a crystal, and no distortion that would trap it was calculated. Whatever that state's energy, the charges −1 and −3 cross 0.67 eV above the valence-band top and 0.78 eV below the conduction-band bottom. The charge of −1 may not be stable at all, since the state at a charge of −2 may lie lower.", "Counting from the valence-band top, the study from r²SCAN's energies, in the same gap, has (+3/+1) unsettled at 0.06 eV; (+1/−1) unsettled at 0.78 eV; (−1/−3) unsettled at 0.86 eV.", "At a charge of +1, its 6 nearest O (at first 2.01 Å away) move about 0.3 Å outwards. At a charge of −1, its 6 nearest O (at first 2.01 Å away) move about 0.3 Å outwards. At a charge of +3, one O atom nearby moves 1.0 Å, and then has 1 O at 1.48 Å, while one other O atom moves 0.5 Å. At a charge of −3, its 6 nearest O (at first 2.01 Å away) move about 0.3 Å outwards.", "At a charge of −3, HSE06 leaves a force of 0.8 eV/Å, net of any in the perfect cell, on an atom, so that state might gain up to some tenths of an eV by relaxing.", "Not every starting structure settled in the search for a distortion that traps an electron at a charge of +3, so a lower state at a charge of +2 may have been missed.", "The study in r²SCAN has these doubts, which the hybrid hasn't tested. A separate search, for the crystal's doping limits, found this defect lower, with a formation energy at the valence-band top of 7.87 eV at a charge of −5, though perhaps on another site. So a stable charge or a level may be missing or wrong here.", "The remaining notes are on the crystal's structure and ground state.", "At its size, the gap in r²SCAN is typically 20 to 40% too narrow, by our tests, and can be under half the real one."], "on_the_method": {"known_error": "This sort of defect wasn't checked systematically, but donors' levels deeper than 0.1 eV were 0.3 eV from measured ones on average, and anion vacancies' 0.5 eV."}}, "run_times": {"this_property": ["Our DFT code, r²SCAN single point (50 atoms, 16 k-points): 26 s on 16 vCPUs (Intel Xeon).", "Our DFT code, HSE06 single point with band energies (50 atoms, 8 k-points, bands at 6 k-points): 12 min on 32 vCPUs (Intel Xeon).", "Our DFT code, r²SCAN single point with band energies (50 atoms, 30 k-points, bands at 4 k-points): 21 s on 16 vCPUs (AMD EPYC).", "Our DFT code, r²SCAN DFPT Γ-point phonons, permittivity and Born charges with their ground state (50 atoms, 30 k-points, further k-points of its own for the field's response): 12 min on 16 vCPUs (AMD EPYC).", "pydefect, finite-size charge corrections, 29 runs: 2 to 4 s each on 4 vCPUs, summing to 65 s.", "Its runs, timed or not, include those on the perfect crystal, and the semilocal search for the defect's structures."]}}